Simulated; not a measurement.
{"what": "Modifying a surface, as before an etch: added Br, on bare ZrN(100)", "coverage": "8 Br atoms in the cell, which is 9.5 per nm², or 1 for each (1×1) cell of the unreconstructed face", "series": "The coverage changes, through 1, 2, 4, 6, 8 and 12 in the cell.", "method": "Plane-wave PAW DFT in our DFT code, with a smooth cutoff centred on 570 eV, a shifted 4×4 mesh, a dipole correction, and Gaussian smearing of 0.2 eV, extrapolated to zero. Slabs and gases were relaxed in r²SCAN+rVV10. RPBE and rev-vdW-DF2 are single points on the r²SCAN+rVV10 structures and lattice, and of those only rev-vdW-DF2 has dispersion. The cell keeps the untreated lattice, so a modified layer can be strained. Energies have no zero-point, thermal or spin–orbit terms, and none is a barrier. Each slab's energy had a search for lower electronic states, spin-polarised ones included. Each gas is the lowest of a few shapes, in each functional's own lowest spin, which needn't be the measured ground state.", "starting_surface": "Zr₃₂N₃₂, over 83.8 Å². The slab was cut from the bulk crystal, with 4 atomic layers. The lowest 2 are held at the bulk's places.", "search": "Basin hopping with short anneals, on the learned potentials PET-MAD-XS and PET-MAD-S (1.6), which have no spin, tried 14,202 structures, with the added atoms on the surface, in its bonds and beneath it. The lowest structures on like materials and with other added elements were also tried here, first on a learned potential. The surface's own atoms could move, but none was added or lost. A structure didn't count if a molecule had come off, if two like added atoms had bonded, if one lay among the held atoms, or if it stood over 6 Å above the starting top. DFT calculated 16 of them and relaxed 2, with PET-MAD-S choosing the optimiser's steps. DFT ranked them without spin, apart from the few that had a search for lower states, and then tried 13 of the others again with spin. The lowest in this cell needn't be the real surface's form, nor one that it can reach.", "known_errors": "This surface's values haven't been checked against measurements. On elemental metals, r²SCAN+rVV10 overbound 14 measured adatoms by a mean 12% of their bonds (0.41 eV), and RPBE erred by 5%. Against nine measured enthalpies of reactions among main-group gases, the bare electronic energies were off by a mean 2% (0.16 eV) in r²SCAN+rVV10, 8% in RPBE, 5% in rev-vdW-DF2 and 2% in HSE06. Against four of tungsten's fluorides, which also lack spin–orbit coupling, r²SCAN+rVV10 overbound by a mean 7% (0.9 eV). Removal energies haven't been checked against measurements, and aren't etch rates. They can jump by several eV between coverages, with how well the hole heals. Of about 1,600 whose remaining atoms another calculation also reached, a fifth were over 10% lower with the rest in its lowest known form. RPBE's removal energies can be far below the others'. In one test each on Si, TiN and HfO₂, relaxing the slabs in RPBE at its own volume raised them by 1, 5 and 19% (up to 0.65 eV), which closed under a fifth of that difference. A second search, twice as hard and from another seed, ended over 0.05 eV a cell above or below the first in 3 of 78 plain overlayers, and in 33 of 76 rebuilt layers. Those 33 differed by a median 3% of the mean reaction energy (0.04 eV), and four by over 10%. On the same structures and one k-point, VASP differed from our DFT code by a mean 0.7% in both 173 reaction energies (0.01 eV) and 100 removal energies (0.03 eV).", "lowest_structure_in_r²SCAN+rVV10": "The added atoms lie on the surface, and break none of its back bonds.", "reaction_energies_eV (negative is downhill)": [{"reaction": "1/2 Br₂(g) → Br(surface)", "mean_from_the_starting_surface": {"r²SCAN+rVV10": -2.45, "RPBE": -1.58, "rev-vdW-DF2": -2.13}, "methods_on_its_sign": "they agree", "mean_from_6_to_8_in_the_cell": {"r²SCAN+rVV10": -1.65, "RPBE": -0.65, "rev-vdW-DF2": -1.4}}, {"reaction": "Br(g) → Br(surface)", "mean_from_the_starting_surface": {"r²SCAN+rVV10": -3.62, "RPBE": -2.7, "rev-vdW-DF2": -3.37}, "methods_on_its_sign": "they agree"}, {"reaction": "HBr(g) → Br(surface) + 1/2 H₂(g)", "mean_from_the_starting_surface": {"r²SCAN+rVV10": -1.93, "RPBE": -1.11, "rev-vdW-DF2": -1.69}, "methods_on_its_sign": "they agree"}], "taking_off_an_atom": {"about": "The energy to take one atom of the surface into the gas, alone or with ligands from within 5 Å. PET-MAD-S ranked up to 12 unlike atoms that have enough within that reach, mostly with only their own and the nearest others, and DFT relaxed what the easiest of those left behind. That had no further search, so each value is an upper bound on its reaction's energy in this cell. A lone atom was taken from a modified site. Bonds and moves are net changes, since a like atom can drop into the hole. Only these products were tried.", "from_this_surface": [{"leaves_as": "ZrBr(g)", "its_unpaired_electrons_in_r²SCAN+rVV10": 3, "energy_eV": {"r²SCAN+rVV10": 7.4, "RPBE": 5.57, "rev-vdW-DF2": 7.85}, "methods_on_the_sign": "they agree", "bonds_cut": {"Zr–N": 5}, "its_ligands": "It had 1 of its 1 ligand already.", "atoms_tried": 2, "largest_move_of_the_rest_Å": 0.32}, {"leaves_as": "ZrBr₄(g)", "its_unpaired_electrons_in_r²SCAN+rVV10": 0, "energy_eV": {"r²SCAN+rVV10": 3.01, "RPBE": -0.85, "rev-vdW-DF2": 2.75}, "methods_on_the_sign": "they disagree, though the two with dispersion agree", "bonds_cut": {"Zr–Br": 4, "Zr–N": 5}, "net_bonds_gained_by_the_rest": {"Zr–Br": -1}, "its_ligands": "It had 1 of its 4 ligands, and took 3 from other atoms.", "atoms_tried": 2, "largest_move_of_the_rest_Å": 1.64}], "from_the_starting_surface": [{"leaves_as": "Zr(g)", "its_unpaired_electrons_in_r²SCAN+rVV10": 4, "energy_eV": {"r²SCAN+rVV10": 8.88, "RPBE": 8.31, "rev-vdW-DF2": 9.48}, "methods_on_the_sign": "they agree", "bonds_cut": {"Zr–N": 5}, "atoms_tried": 1, "largest_move_of_the_rest_Å": 0.18}]}, "the_modified_layer": {"about": "All in r²SCAN+rVV10, as means over each group. For the surface's own atoms, two numbers are the values before and after the modification. Bonds are judged by distance. A back bond joins two of the starting surface's atoms, other than H and terminal groups, and counts as broken once it's 25% longer or another atom has gone into it. ICOHP (more negative for a stronger covalent bond, and not a bond energy) and the bond order ICOBI come from our DFT code's own, still provisional projection, and compare only between bonds of the same elements. Bader's charges are left out where their basins are in doubt. Löwdin's depend on the projection, and show only trends.", "added_atoms": [{"atoms": "4 Br, bonded to 2 Zr", "height_over_those_Å": 2.16, "Bader_charge_e": -0.54, "Löwdin_charge_e": -0.13, "Br–Zr": {"length_Å": 2.698, "ICOHP_eV": -3.05, "ICOBI": 0.58}}, {"atoms": "4 Br, bonded to 1 Zr", "height_over_those_Å": 2.49, "Bader_charge_e": -0.53, "Löwdin_charge_e": -0.18, "Br–Zr": {"length_Å": 2.494, "ICOHP_eV": -5.16, "ICOBI": 1.04}}], "lowest_and_highest_added_atom_over_the_starting_top_Å": [2.45, 2.57], "mean_distance_to_the_nearest_like_added_atom_Å": {"Br": 3.24}, "the_surface's_atoms": [{"atoms": "4 Zr, bonded to 1 Br of the added atoms", "rise_Å": 0.22, "Bader_charge_e": [1.99, 2.19], "change_of_Löwdin_charge_e": 0.08, "back_bonds_an_atom": {"before": 5.0, "kept": 5.0}, "kept_back_bonds": {"to": "N", "length_Å": [2.268, 2.303], "ICOHP_eV": [-3.69, -3.34], "ICOBI": [0.581, 0.5]}}, {"atoms": "4 Zr, bonded to 2 Br of the added atoms", "rise_Å": 0.44, "Bader_charge_e": [1.99, 2.22], "change_of_Löwdin_charge_e": 0.15, "back_bonds_an_atom": {"before": 5.0, "kept": 5.0}, "kept_back_bonds": {"to": "N", "length_Å": [2.268, 2.38], "ICOHP_eV": [-3.69, -2.89], "ICOBI": [0.581, 0.455]}}], "broken_back_bonds_in_the_cell": 0}, "levels_eV": {"work_function_before_and_after": {"r²SCAN+rVV10": [2.29, 5.55], "RPBE": [2.13, 5.27], "rev-vdW-DF2": [2.72, 5.58]}, "its_change": {"r²SCAN+rVV10": 3.26, "RPBE": 3.15, "rev-vdW-DF2": 2.86}}, "other_structures": {"others_that_r²SCAN+rVV10_relaxed_to_within_0.01_to_0.2_eV_a_cell": 0, "some_with_other_sites_or_bonds (which needn't be the next lowest)": [{"r²SCAN+rVV10_energy_above_this_one_eV_a_cell": 1.42, "added_atoms": "4 Br bonded to 1 Zr; 2 Br bonded to 2 Zr, with at least one of those over 0.6 Å above it; 1 Br bonded to 2 Zr; 1 Br bonded to 3 Zr, with at least one of those over 0.6 Å above it. Broken bonds of the surface's own: 5."}]}, "structure": {"about": "Relaxed in r²SCAN+rVV10, in Cartesian Å, and without its 32 deepest atoms.", "cell": [[9.154, 0.0, 0.0], [0.0, 9.154, 0.0], [0.0, 0.0, 26.0]], "added": ["Br 0.00 4.58 11.49", "Br 2.29 2.29 11.49", "Br 6.87 6.87 11.49", "Br 4.58 9.15 11.49", "Br 1.14 8.01 11.36", "Br 3.43 5.72 11.36", "Br 8.01 1.14 11.36", "Br 5.72 3.43 11.36"], "others": ["Zr 2.29 6.87 9.21", "Zr 4.58 4.58 9.21", "Zr 0.00 9.15 9.21", "Zr 6.87 2.29 9.21", "Zr 9.15 4.58 8.99", "Zr 2.29 2.29 8.99", "Zr 6.87 6.87 8.99", "Zr 4.58 0.00 8.99", "N 2.28 4.57 8.74", "N 4.59 6.88 8.74", "N 6.88 4.59 8.74", "N 2.30 0.01 8.74", "N 0.01 2.30 8.74", "N 4.57 2.28 8.74", "N 9.14 6.85 8.74", "N 6.85 9.14 8.74", "N 2.29 6.87 6.69", "N 4.58 4.58 6.69", "N 0.00 0.00 6.69", "N 6.87 2.29 6.69", "N 0.00 4.58 6.64", "N 2.29 2.29 6.64", "N 6.87 6.87 6.64", "N 4.58 0.00 6.64", "Zr 6.85 4.57 6.58", "Zr 0.01 6.88 6.58", "Zr 9.14 2.28 6.58", "Zr 2.30 4.59 6.58", "Zr 4.57 6.85 6.58", "Zr 6.88 0.01 6.58", "Zr 2.28 9.14 6.58", "Zr 4.59 2.30 6.58"]}, "run_times": ["r²SCAN+rVV10 relaxation of the starting surface in our DFT code, with other functionals' single points (64 atoms): 1,320 s on 16 vCPUs (AMD EPYC).", "r²SCAN+rVV10 relaxations of a gas in our DFT code, with other functionals' single points, 7 runs (1 to 5 atoms): 29 to 4,363 s each on 8 vCPUs (AMD EPYC, AMD EPYC 9755, Intel Xeon).", "relaxations with the treatment undone, on the learned potential PET-MAD-S (1.6): 14 s on 32 vCPUs (Intel Xeon).", "r²SCAN+rVV10 relaxations of the surfaces that products leave behind, in our DFT code, with other functionals' single points, 2 runs (63 to 67 atoms): 654 to 1,091 s each on 32 vCPUs (AMD EPYC, Intel Xeon).", "basin hopping on the learned potentials PET-MAD-XS and PET-MAD-S (1.6), 2 runs (72 atoms): 964 to 980 s each on 16 vCPUs (AMD EPYC, Intel Xeon).", "r²SCAN+rVV10 relaxations of a coverage's candidates in our DFT code, with other functionals' single points, 2 runs (72 atoms): 1,836 to 1,996 s each on 32 vCPUs (AMD EPYC).", "relaxations with a learned potential, and not DFT, 4 runs (72 atoms): 1 to 2 s each on one shared H100.", "a look for atoms to remove, on the learned potential PET-MAD-S (1.6): 30 s on 32 vCPUs (AMD EPYC 9755)."]}